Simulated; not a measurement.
{"property": "how strain changes a point defect's energies", "host": "fluorite-type NiSi2", "formula": "NiSi2", "defect": "Mo on a site of Ni", "symbol": "Mo_Ni", "method": "Plane-wave PAW DFT, in a supercell of 96 sites with 6×6×6 k-points, Methfessel–Paxton smearing of 0.2 eV and the defect's own symmetry, at 0 K and without vibrations, dispersion or spin–orbit coupling. It started on that site and was rattled and relaxed, and no other site was searched. PBEsol relaxed the atoms to 0.005 eV/Å without strain, and to 0.01 at each strain of the series. r²SCAN and RPBE each moved the atoms again, without strain. Each method has its own lattice and elastic constants, and its cutoff's middle is 390 eV in PBEsol, 570 eV in r²SCAN and 390 eV in RPBE. Each relaxed cell was searched for lower electronic states of that symmetry. A strained one starts from the unstrained structure and magnetic order, so another form may come lower under strain. Dipoles come from the stress less the perfect supercell's, averaged over the defect's own symmetry.", "known_error": "On about 4×4×4 k-points the main method (PBEsol, or RPBE in Fe, Co and Ni) missed 63 measured volumes of solutes and vacancies in elemental metals by just over 25% of their mean size on average, with every clear sign right, which narrowly fails a mark that was set beforehand. It was worst in iron and for both vacancies that were checked, whose contractions came out about twice the measured ones. No compound was checked. The series' departures from straight lines depend on the k-mesh, and are unsure.", "definitions": "Strain and stress are positive in tension. The conventional cell's a lies along x and its b in the plane of x and y, and tensors are listed as xx, yy, zz, yz, xz and xy. The elastic dipole is minus the formation energy's slope in the strain, with the atoms' chemical potentials fixed. The relaxation volume is that energy's slope in the pressure, where 1 Å³ is 6.24 meV/GPa. It's the crystal's change of volume at a fixed number of sites. An atom's listed neighbours are only its nearest, and may leave out bonds that are over about a tenth longer. Under biaxial strain the crystal is a film on the named plane with a free face, and under uniaxial stress a bar along the named direction with free sides, both by linear elasticity.", "notes": [], "host_crystal": {"space_group": "Fm-3m", "a_b_c_Å": {"PBEsol": [5.39, 5.39, 5.39], "r²SCAN": [5.386, 5.386, 5.386], "RPBE": [5.479, 5.479, 5.479]}, "volume_per_atom_Å3": {"PBEsol": 13.05, "r²SCAN": 13.02, "RPBE": 13.7}, "bulk_modulus_GPa": {"PBEsol": 160, "r²SCAN": 162, "RPBE": 138}, "elastic_constants_in_PBEsol_GPa": {"C11": 198, "C12": 141, "C44": 81}}, "structure_in_PBEsol": {"point_group_within_0.04_Å": "m-3m", "in_words": "One Mo has 8 Si at 2.43 Å, and lies on a site of Ni, which in the perfect crystal has 8 neighbours at a mean 2.33 Å.", "nearest_atoms_Å": ["Mo 0.00 0.00 0.00", "Si 1.40 1.40 1.40", "Si -1.40 1.40 -1.40", "Si -1.40 -1.40 1.40", "Si -1.40 -1.40 -1.40", "Si 1.40 1.40 -1.40", "Si 1.40 -1.40 1.40", "Si 1.40 -1.40 -1.40", "Si -1.40 1.40 1.40"]}, "Bader_charges_and_volumes_in_PBEsol": "Mo -0.37 e and 16.5 Å³; the perfect host's Ni -0.98 e and 13.4 Å³; the perfect host's Si +0.49 e and 12.9 Å³", "elastic_dipole_eV": {"PBEsol": [6.8, 6.8, 6.8, 0.0, 0.0, 0.0], "r²SCAN": [7.9, 7.9, 7.9, 0.0, 0.0, 0.0], "RPBE": [5.9, 5.9, 5.9, 0.0, 0.0, 0.0]}, "relaxation_volume_Å3": {"PBEsol": 6.8, "r²SCAN": 7.9, "RPBE": 6.8}, "slopes_of_the_formation_energy": {"meV_per_%_of_biaxial_strain": {"(0 0 1)": {"PBEsol": -39, "r²SCAN": -49, "RPBE": -34}}, "meV_per_%_of_strain_under_uniaxial_stress": {"[1 0 0]": {"PBEsol": -11, "r²SCAN": -14, "RPBE": -10}}}, "agreement_of_the_methods": "Each of the defect's volumes and slopes has 3 methods. Of the 3 that aren't close to zero, they agree on every sign, and their range is a median 30% of the largest size.", "series_in_PBEsol": {"hydrostatic_pressure": {"volume_change_%": [-1.5, 0.0, 1.5], "pressure_GPa": [2.49, 0.0, -2.32], "defect": {"change_in_formation_energy_meV": [105, 0, -98], "mean_distance_from_Mo_to_its_8_nearest_Si_Å": [2.418, 2.43, 2.442]}}, "biaxial_strain_on_(0 0 1)": {"strain_%": [-2.0, -1.0, 0.0, 1.0, 2.0], "stress_GPa": [-3.0, -1.44, 0.0, 1.37, 2.76], "volume_change_per_unit_strain": 0.57, "defect": {"change_in_formation_energy_meV": [161, 64, 0, -16, -8], "mean_distance_from_Mo_to_its_8_nearest_Si_Å": [2.421, 2.425, 2.43, 2.435, 2.44]}}, "uniaxial_stress_along_[1 0 0]": {"strain_%": [-1.0, 0.0, 1.0], "stress_GPa": [-0.8, 0.0, 0.81], "volume_change_per_unit_strain": 0.17, "defect": {"change_in_formation_energy_meV": [20, 0, -3], "mean_distance_from_Mo_to_its_8_nearest_Si_Å": [2.429, 2.43, 2.431]}}}, "run_times": ["PBEsol relaxation, in the DFT code (96 atoms): 40 s on 16 vCPUs (Intel Xeon).", "PBEsol relaxation and search for lower states of the perfect supercell, in the DFT code (96 atoms): 55 s on 16 vCPUs (AMD EPYC).", "PBEsol relaxation and search for lower states, in the DFT code (96 atoms): 113 s on 16 vCPUs (AMD EPYC).", "PBEsol relaxations and searches for lower states under strain of the perfect supercell, in the DFT code, 3 runs (96 atoms): 97 to 246 s each on 16 vCPUs (AMD EPYC).", "PBEsol relaxations and searches for lower states under strain, in the DFT code, 3 runs (96 atoms): 231 to 1,435 s each on 16 vCPUs (Intel Xeon).", "r²SCAN relaxation and search for lower states of the perfect supercell, in the DFT code (96 atoms): 91 s on 16 vCPUs (AMD EPYC).", "r²SCAN relaxation and search for lower states, in the DFT code (96 atoms): 348 s on 16 vCPUs (Intel Xeon).", "RPBE relaxation and search for lower states of the perfect supercell, in the DFT code (96 atoms): 55 s on 16 vCPUs (AMD EPYC).", "RPBE relaxation and search for lower states, in the DFT code (96 atoms): 144 s on 16 vCPUs (Intel Xeon)."]}